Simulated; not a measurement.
{"formula": "Mg4In2Bi", "space_group": "Cmcm", "property": "electric field gradients and quadrupole couplings", "method": {"name": "r²SCAN", "program": "dft", "known_error": "In our tests on 74 crystals, 83 quadrupole couplings of various elements lay typically 10% from the measured ones, and within 25% four times in five, though small ones can be far off."}, "notes": ["The gradients are for atoms at rest. Vzz is the tensor's principal value of largest size. A coupling is the size of eQVzz/h, for the isotope's tabulated quadrupole moment Q (Stone, IAEA, INDC(NDS)-0833, 2021, and for Bi arXiv:2503.19488). A site's number counts its element's sites in the structure's order. The gradients are calculated with harder PAW data than usual, which can change the gradients at elements other than Bi by about a tenth.", "Spin–orbit coupling is left out, which can move the gradients at and beside In and Bi. In our tests it moved some heavy elements' by next to nothing, and Bi's in Bi₂Se₃ by over half."], "caution": "Some of these results are doubtful; see the notes after them.", "values": {"sites": {"Mg1": {"Vzz_1e21_V_per_m2": 1.99, "asymmetry": 0.3, "isotope": "25Mg", "quadrupole_coupling_size_MHz": 9.57, "highest_NQR_line_MHz": 2.82}, "Mg2": {"Vzz_1e21_V_per_m2": -1.16, "asymmetry": 0.02, "isotope": "25Mg", "quadrupole_coupling_size_MHz": 5.61, "highest_NQR_line_MHz": 1.68}, "Mg3": {"Vzz_1e21_V_per_m2": -0.79, "asymmetry": 0.36, "isotope": "25Mg", "quadrupole_coupling_size_MHz": 3.78, "highest_NQR_line_MHz": 1.11}, "In": {"Vzz_1e21_V_per_m2": -13.1, "asymmetry": 0.69, "isotope": "115In", "quadrupole_coupling_size_MHz": 244, "highest_NQR_line_MHz": 39.0}, "Bi": {"Vzz_1e21_V_per_m2": 47.8, "asymmetry": 0.05, "Vzz_axis": "along a", "isotope": "209Bi", "quadrupole_coupling_size_MHz": 488, "highest_NQR_line_MHz": 81.3}}}, "structure": {"cell": {"a": 3.443, "b": 13.707, "c": 14.947}, "sites": [["Mg", "4a", 0, 0, 0], ["Mg", "4c", 0, 0.3361, 0.25], ["Mg", "8f", 0, 0.3289, 0.6442], ["In", "8f", 0, 0.3276, 0.0537], ["Bi", "4c", 0, 0.0269, 0.25]], "relaxed_in": "r²SCAN", "starting_structure": "a calculated one from the Alexandria database"}, "ground_state": {"method": "r²SCAN", "program": "dft", "energy_above_hull_meV_per_atom": 127, "magnetic_order": "none"}, "notes_on_the_results": {"notes": ["At Bi, a coarser mesh of k-points changes the gradient by 14%.", "By Löwdin's projections, Bi's p orbital along the axis of Vzz holds 1.20 electrons, and the two across it 1.53 each on average. These counts move charge from anions to cations, so they compare only between sites with like neighbours, and to about 0.03 electron. In our tests such counts followed large changes of a gradient, but not always those of about 10%.", "At Mg1, Mg2, Mg3 and In, a coarser mesh of k-points may change the gradient by up to a quarter, or by 0.04 × 10²¹ V/m² where it is small."]}, "run_times": {"this_property": ["r²SCAN single point with electric field gradients, 2 runs (14 atoms, 800 eV cutoff): 23 s (324 k-points) and 47 s (640 k-points) on 16 vCPUs (AMD EPYC).", "r²SCAN single point (14 atoms, 324 k-points): 22 s on 16 vCPUs (Intel Xeon).", "Together these used 25 vCPU-minutes."]}}